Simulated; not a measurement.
{"formula": "GeS2", "space_group": "P2_1/c", "property": "Bader charges", "method": {"name": "r²SCAN+rVV10, with Bader's analysis of the density", "program": "our DFT code", "known_error": "In our tests on over 100 crystals, our DFT code's and VASP's mean charges of an element differed by 0.01 e in the median, and by about 0.3 e at most, in perchlorates, where our DFT code's match a calculation with all the electrons."}, "notes": ["A Bader charge is not an oxidation state: in a salt it's usually smaller, and in an alloy it also counts how the atoms share the space.", "Our own script averages the atoms' charges, and gives any maximum of the density on a bond between two like atoms of a non-metal or metalloid to those atoms.", "The remaining notes are on the crystal's structure and ground state.", "A real form can lie above another if it is made at high pressure or temperature. DFT can also misrank two forms, as r²SCAN puts rutile above anatase, and hcp Co above bcc.", "The gap in r²SCAN+rVV10 is typically 20 to 30% too narrow, by our tests."], "caution": "The crystal's structure or ground state is in some doubt; see the notes after the results.", "values": {"mean_charges_e": {"Ge": 1.42, "S": -0.71}, "mean_basin_volumes_Å3": {"Ge": 12.5, "S": 31.8}}, "structure": {"cell": {"a": 6.719, "b": 16.123, "c": 11.445, "beta": 90.79}, "sites": [["Ge", "4e", 0.1576, 0.1527, 0.279], ["Ge", "4e", 0.1734, 0.6925, 0.7761], ["Ge", "4e", 0.329, 0.1516, 0.7208], ["Ge", "4e", 0.34, 0.5025, 0.7045], ["S", "4e", 0.0732, 0.1691, 0.5998], ["S", "4e", 0.1686, 0.6772, 0.2133], ["S", "4e", 0.1763, 0.6091, 0.622], ["S", "4e", 0.2213, 0.0364, 0.3779], ["S", "4e", 0.2727, 0.1129, 0.1053], ["S", "4e", 0.3294, 0.2442, 0.8633], ["S", "4e", 0.3332, 0.0257, 0.8005], ["S", "4e", 0.4202, 0.6677, 0.9019]], "relaxed_in": "r²SCAN+rVV10", "starting_structure": "a measured one from the Crystallography Open Database"}, "ground_state": {"method": "r²SCAN+rVV10", "program": "our DFT code", "energy_above_hull_meV_per_atom": 8, "magnetic_order": "none"}, "notes_on_the_results": {"notes": ["The remaining notes are on the crystal's structure and ground state.", "The crystal lies 8 meV per atom above another structure of this formula, a measured one (COD 1528803) in space group I-42d, whose strongest bonds, judged by their lengths, form a three-dimensional network."]}, "run_times": {"this_property": ["Our DFT code, r²SCAN+rVV10 single point with Bader charges (48 atoms, 36 k-points): 28 s on 16 vCPUs (AMD EPYC)."]}}